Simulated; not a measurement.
{"formula": "Sc4GeC2Sb", "space_group": "P-6m2", "property": "electric field gradients and quadrupole couplings", "method": {"name": "r²SCAN", "program": "dft", "known_error": "In our tests on 74 crystals, 83 quadrupole couplings of various elements lay typically 10% from the measured ones, and within 25% four times in five, though small ones can be far off."}, "notes": ["The gradients are for atoms at rest. Vzz is the tensor's principal value of largest size. A coupling is the size of eQVzz/h, for the isotope's tabulated quadrupole moment Q (Stone, IAEA, INDC(NDS)-0833, 2021). A site's number counts its element's sites in the structure's order.", "Spin–orbit coupling is left out, which can move the gradients at and beside Sb. In our tests it moved some heavy elements' by next to nothing, and Bi's in Bi₂Se₃ by over half."], "caution": "Some of these results are doubtful; see the notes after them.", "values": {"sites": {"Sc1": {"Vzz_1e21_V_per_m2": 1.89, "asymmetry": 0.0, "isotope": "45Sc", "quadrupole_coupling_size_MHz": 10.0, "highest_NQR_line_MHz": 2.15}, "Sc2": {"Vzz_1e21_V_per_m2": -0.01}, "Ge": {"Vzz_1e21_V_per_m2": -25.6, "asymmetry": 0.0, "isotope": "73Ge", "quadrupole_coupling_size_MHz": 122, "highest_NQR_line_MHz": 20.3}, "C": {"Vzz_1e21_V_per_m2": 0.43, "asymmetry": 0.0}, "Sb": {"Vzz_1e21_V_per_m2": -35.8, "asymmetry": 0.0, "Vzz_axis": "along c", "isotope": "121Sb", "quadrupole_coupling_size_MHz": 470, "highest_NQR_line_MHz": 141}}}, "structure": {"cell": {"a": 3.374, "c": 14.063}, "sites": [["Sc", "2g", 0, 0, 0.3278], ["Sc", "2h", "1/3", "2/3", 0.1552], ["Ge", "1a", 0, 0, 0], ["C", "2i", "2/3", "1/3", 0.2454], ["Sb", "1d", "1/3", "2/3", 0.5]], "relaxed_in": "r²SCAN", "starting_structure": "a calculated one from the Open Quantum Materials Database"}, "ground_state": {"method": "r²SCAN", "program": "dft", "energy_above_hull_meV_per_atom": 18, "magnetic_order": "none"}, "notes_on_the_results": {"notes": ["By Löwdin's projections, Sb's p orbital along the axis of Vzz holds 1.48 electrons, and the two across it 1.09 each on average. These counts move charge from anions to cations, so they compare only between sites with like neighbours, and to about 0.03 electron. In our tests such counts followed large changes of a gradient, but not always those of about 10%.", "At Sc1, Sc2, Ge and C, a coarser mesh of k-points may change the gradient by up to a quarter, or by 0.04 × 10²¹ V/m² where it is small.", "At Sc2 the asymmetry comes out as 0.00, and 45Sc's coupling and highest NQR line as 0.053 and 0.011 MHz. Only Vzz is given as a value, and it shows only that the gradient is near zero, since in a metal so small a one may be mostly the k-mesh's noise."]}, "run_times": {"this_property": ["r²SCAN single point with electric field gradients (8 atoms, 3,456 k-points): 15 s on 16 vCPUs (AMD EPYC).", "r²SCAN single point with electric field gradients (8 atoms, 1,805 k-points): 28 s on 4 vCPUs (AMD EPYC).", "r²SCAN single point (8 atoms, 900 k-points): 26 s on 4 vCPUs (AMD EPYC).", "Together these used 7.6 vCPU-minutes."]}}